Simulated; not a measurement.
{"formula": "LaF3", "space_group": "P6_3cm", "property": "band gap", "method": {"name": "HSE06, without phonons or spin–orbit coupling, but for the values that name the coupling", "program": "dft"}, "notes": ["The change that spin–orbit coupling makes to the gap is from HSE06 made self-consistent with it."], "structure": {"cell": {"a": 7.179, "c": 7.348}, "sites": [["La", "6c", 0.3267, 0, 0], ["F", "2a", 0, 0, 0.0716], ["F", "4b", "1/3", "2/3", 0.4537], ["F", "6c", 0.2802, 0, 0.3312], ["F", "6c", 0.3755, 0, 0.6686]], "relaxed_in": "r²SCAN", "starting_structure": "a calculated one from the Materials Project"}, "values": {"band_gap_eV": 9.78, "gap_type": "direct", "valence_top_at": "Γ", "conduction_bottom_at": "Γ", "least_direct_gap_eV": 9.78, "band_gap_with_spin_orbit_eV": 9.69, "least_direct_gap_with_spin_orbit_eV": 9.69}, "measured": ["Measured on LaF3 (P-3c1): band gap 9.7 eV.", "Measured on LaF3 (P-3c1): band gap 10.0 eV (approximate value).", "Measured on LaF3 (P-3c1): band gap 10.0 eV (approximate).", "Measured on LaF3 (P-3c1): band gap 11.2 eV (at an unstated temperature)."], "ground_state": {"method": "r²SCAN", "program": "dft", "energy_above_hull_meV_per_atom": 0, "band_gap_eV": 7.05, "magnetic_order": "none"}, "notes_on_the_results": {"notes": ["The conduction bands are as low at A, to within 0.01 eV."], "on_the_method": {"known_error": "In our tests on 19 halides to which it gave over 6 eV, HSE06 was 2 eV narrower than the measured gap on average."}}, "run_times": {"this_property": ["HSE06 single point with band energies (24 atoms, 3×3×3 k-mesh, bands at 4 k-points): 41 s on 16 vCPUs (AMD EPYC).", "r²SCAN+SOC single point with band energies (24 atoms, 3×3×3 k-mesh, with a search for the band edges over many further k-points): 22 s on 16 vCPUs (AMD EPYC).", "HSE06+SOC single point with band energies (24 atoms, 3×3×3 k-mesh, bands at 1 k-point): 4.8 min on 16 vCPUs (AMD EPYC).", "Together these used 93 vCPU-minutes."]}}